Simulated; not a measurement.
{"series": "The residual resistivity of NiSi (MnP type) with Ti on sites of Ni", "what_changes": "their number", "about": "These values are gathered from the members' own records, and the series may have further members that aren't given here. A pair of members is compared in the methods that have both. The methods disagree on it if two put it in opposite orders, each by more than any stated margin, and it's otherwise too close to tell if one is within that margin. Signs are counted likewise. A percentage is null where the mean size is within the margin. Agreement between methods doesn't show that they're right.", "quantities": [{"quantity": "the residual resistivity, in µΩ·cm", "methods_and_checks": ["The Kubo–Greenwood formula on plane-wave DFT in VASP, with our own extrapolation from an added scattering rate η to none, in three random supercells of about 200 sites, with their atoms at rest after relaxations by a learned potential and then PBEsol. The cells' scatter leaves a value unsure by several per cent or more, in all the methods alike, so close members' order is unsure. We didn't calculate whether a crystal would hold so much disorder. We compared about 680 of our results with about 3 defects for each 100 sites, in PBEsol, with the dilute limit by another method and program, which they needn't match exactly. In hosts with ample carriers, about 530 defects with no spin gave a median of 0.99 times that limit, with four fifths between 0.78 and 1.22 times, and all between 0.3 and 2.5. Another 70 weak scatterers, whose limit is under 5 µΩ·cm, gave 0.8 to 2.3 times, and 34 that were run with spin 0.2 to 1.9. In semimetals and other hosts with few carriers, 46 gave 0.1 to 3.3 times. That leaves out the cases that we call unresolved and ten whose guests lay in another place, and no larger amount was compared. The functionals share these errors, so their spread is no bound on them. This method narrowly passed its lab check on crystals. r²SCAN (or PBEsol, for three with moments) was off by a factor of 1.32 on average, where our limit for passing is 1.35, against the measured residual resistivities of 21 crystals with 2 to 26% of vacancies or solutes. It gave 0.6 to 1.3 times the measured value, but 3.5 times for one nitride whose perfect crystal is unstable. It put in the right order all ten pairs that differ only in amount, and whose measured values differ by over 20%. None had interstitials or exchanged atoms, and none was of NiAl, TiN, Ru, Mo, Rh or Ir."], "members": [{"member": "3.1 for each 100 of all its sites, which is 6% of its Ni sites", "r²SCAN": 109.0, "PBEsol": 110.0, "LDA": 110.0}, {"member": "6.2 for each 100 of all its sites, which is 12% of its Ni sites", "note": "A cell changed its shape by 4%, which a film's surroundings might not allow.", "r²SCAN": 174.0, "PBEsol": 170.0, "LDA": 169.0}, {"member": "12.0 for each 100 of all its sites, which is 24% of its Ni sites", "note": "In the relaxation up to 15% of a cell's atoms on sites moved by over 0.6 Å, so the lattice has partly rebuilt itself, and the name says only how it began. A cell changed its shape by 10%, which a film's surroundings might not allow.", "r²SCAN": 200.0, "PBEsol": 190.0, "LDA": 189.0}], "agreement": {"margin": 2.0, "all methods": {"on_each_member's_sign": {"agree": 3, "disagree": 0}, "on_each_pair's_order": {"agree": 3, "disagree": 0}}, "PBEsol against r²SCAN": {"on_each_member's_sign": {"agree": 3, "disagree": 0}, "on_each_pair's_order": {"agree": 3, "disagree": 0}, "mean_difference": -4.33, "mean_absolute_difference_as_percent_of_the_mean_size": 3.1, "mean_absolute_difference_in_changes_between_members_as_percent_of_their_mean_size": 12.1}, "LDA against r²SCAN": {"on_each_member's_sign": {"agree": 3, "disagree": 0}, "on_each_pair's_order": {"agree": 3, "disagree": 0}, "mean_difference": -5.0, "mean_absolute_difference_as_percent_of_the_mean_size": 3.5, "mean_absolute_difference_in_changes_between_members_as_percent_of_their_mean_size": 13.2}}}]}